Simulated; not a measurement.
{"material": "amorphous SiO₂/largely crystalline HfO₂ with an oxide layer of Ta", "family": "dipole layers between amorphous silica and largely crystalline hafnia", "design": {"dopant": "Ta", "codopant": null, "share": 50}, "added_cations_1e14_per_cm2": {"Ta": 7.26}, "method": "Learned potentials made this structure. NEP89 quenched the two films, and PET-MAD relaxed them, and then, with every mass set to 25 u, melted the middle of the stack at 5000 K, held it at 3200 K for 4.5 ps, cooled it to 1400 K in 9 ps and then to 100 K, and relaxed it. r²SCAN at 500 eV (PAW, Γ point, dipole correction) then relaxed it for up to 12 steps, towards 0.12 eV/Å. Atoms tagged 0 stayed where the potentials put them, and those tagged 2 moved as one body. The undoped stacks' and crystalline oxides' values were calculated beforehand in the DFT code, with the same PAW files. A threshold shift is the vacuum step of a blank, which is the same stack with a layer of HfO₂, less this stack's.", "check_against_measurements": "This method missed its check: for six elements, differences between mean shifts were 0.32 V off, where 0.25 was allowed and predicting no change gives 0.44. That supports a large change's direction, and not its size. The other quantities are unchecked.", "limits": "There is no silicon channel, gate metal or fixed charge, and the layer was put at the interface by hand. The potentials have no explicit long-range electrostatics. PET-MAD's energies favour large dipoles more than r²SCAN's do, so it probably exaggerates differences between layers. The slab's free faces can set its gap. The melt's height is fixed by an assumed volume for each oxide, which the added thickness mostly repeats.", "note": "This is one small glass. Its step scatters from glass to glass by 0.6 to 1.2 V, depending on the layer, so only the mean of many is a prediction. A state's shares are as the DFT code divides it among the atoms, and another division would give other shares.", "zero_of_the_shifts": "The blank only adds HfO₂ to HfO₂, which should shift nothing, yet its vacuum step lies 0.26 ± 0.05 V from that of the stack with no layer, for an unknown cause. So the zero of these shifts is unsure by about that much, and those from the blank were mostly more negative than the measured ones. This layer's mean shift is negative from the blank and positive from the stack with no layer, so the calculation doesn't show which way it moves a threshold.", "threshold_shift_of_all_cells_V": {"mean": -0.119, "standard_error": 0.067, "cells": 127, "mean_from_the_stack_with_no_layer": 0.142}, "r2SCAN": {"vacuum_step_hafnia_less_silica_eV": -0.89, "slab_gap_eV": 3.779, "highest_filled_state_shares": {"O": 0.96, "Si": 0.0, "Hf": 0.04, "Ta": 0.0}, "lowest_empty_state_shares": {"O": 0.33, "Si": 0.0, "Hf": 0.04, "Ta": 0.62}, "threshold_shift_V": -0.401, "largest_force_left_eV_per_angstrom": 0.086, "dopants": {"Ta": {"effective_coordination_number": 4.88, "oxygen_bond_angstrom": 1.924, "share_of_its_oxygens_on_Si": 0.27, "share_of_its_oxygens_on_Hf": 0.47}}, "Si_O_Si_bridges": 44, "oxygens_on_one_Si": 8, "O_O_bonds": 0}, "structure_from_the_learned_potentials": {"cell_angstrom": [10.5, 10.5, 30.0], "elements": "O Si O Si O O O Si Si Si Si O O O O O O O Si O O O O O O O O Si Si O O O Si Si Si Si O O O O O Si O Si Si O O Si O O O Si Si Si O O Si O O O O O O O O O O Si Si O O Si O O O Hf Hf O O O O Hf Hf O O Hf O O O Hf Hf O Hf O O O O O O Hf Hf Hf O Hf Hf O O O O O O O O O Hf Hf Hf O O O O Hf Hf O O O Hf O O Hf O Hf Hf O Hf O O O O Hf O O O O O Ta Ta O O Ta O O O Ta O O O O O O O O Ta Ta O Ta O Ta O O O O", "tags": "0001110010001000011100110010001011000011000011100001111111001111101111101221112211222212211111211122221112111111111222212222221111212121221222221111111111111111111111111111", "positions_angstrom": [[5.39, 8.342, 5.9], [2.246, 3.444, 5.984], [2.34, 6.485, 7.968], [2.744, 9.494, 11.1], [9.1, 5.168, 10.693], [7.757, 0.058, 14.314], [1.194, 2.421, 5.266], [0.856, 8.887, 6.482], [8.962, 4.057, 9.52], [4.861, 2.137, 6.598], [2.404, 6.354, 6.339], [0.125, 1.775, 7.592], [9.715, 9.744, 10.336], [1.341, 10.381, 6.045], [5.27, 7.155, 8.216], [6.27, 3.005, 6.61], [5.158, 4.375, 8.459], [3.562, 3.127, 10.303], [2.705, 1.812, 10.738], [4.517, 6.509, 12.478], [3.773, 2.955, 5.692], [7.704, 4.504, 8.494], [9.756, 8.853, 12.72], [3.137, 4.431, 13.248], [3.962, 6.274, 5.97], [1.108, 8.76, 8.08], [2.567, 8.304, 10.013], [6.443, 4.4, 7.463], [5.823, 9.786, 6.514], [7.312, 9.922, 5.925], [7.365, 0.288, 10.397], [1.628, 7.661, 5.744], [4.192, 5.54, 13.743], [7.336, 1.849, 10.825], [0.986, 2.712, 8.572], [5.941, 8.342, 9.071], [6.418, 5.698, 6.471], [5.719, 9.681, 8.142], [3.471, 0.389, 10.617], [1.358, 10.037, 11.718], [4.353, 1.982, 8.15], [0.433, 1.247, 6.088], [5.031, 0.62, 6.04], [8.786, 10.09, 6.478], [10.275, 10.048, 11.807], [5.389, 8.265, 10.617], [3.591, 8.941, 12.343], [1.553, 7.498, 8.982], [9.752, 8.802, 6.215], [9.444, 0.815, 5.626], [1.853, 4.984, 5.649], [1.858, 3.774, 12.577], [0.057, 5.757, 11.157], [4.928, 8.046, 12.187], [9.729, 0.878, 12.561], [2.184, 2.237, 12.198], [8.468, 1.269, 13.501], [6.02, 2.55, 10.242], [0.121, 3.906, 9.219], [8.699, 10.322, 8.093], [7.565, 8.353, 9.328], [5.548, 4.834, 14.217], [3.508, 6.27, 15.045], [0.482, 6.779, 9.952], [1.461, 1.722, 9.726], [2.088, 3.343, 7.583], [1.278, 4.699, 11.381], [8.323, 9.782, 9.54], [4.803, 3.033, 9.301], [8.586, 2.603, 10.123], [7.426, 1.972, 12.461], [5.295, 6.881, 6.614], [5.591, 10.06, 18.705], [7.774, 0.572, 24.73], [7.446, 9.322, 22.916], [5.01, 5.731, 20.503], [7.408, 0.619, 19.245], [0.646, 7.61, 21.133], [10.215, 0.577, 24.679], [4.918, 9.329, 22.72], [0.972, 2.317, 19.125], [2.26, 4.005, 19.412], [1.084, 4.072, 23.205], [2.524, 4.071, 24.731], [4.965, 7.577, 24.678], [8.92, 5.823, 24.305], [7.584, 0.779, 17.121], [7.774, 4.072, 24.734], [2.197, 2.322, 22.917], [10.074, 2.296, 20.593], [7.91, 7.365, 18.29], [3.583, 0.651, 20.977], [7.512, 4.051, 19.179], [6.16, 0.529, 21.023], [2.524, 0.572, 24.731], [7.479, 3.476, 16.946], [7.35, 6.224, 16.566], [0.896, 0.596, 21.09], [7.446, 2.324, 22.918], [3.669, 5.822, 24.306], [3.67, 9.321, 24.305], [6.334, 4.074, 23.206], [2.477, 10.075, 17.098], [10.071, 5.844, 20.626], [9.812, 9.155, 20.552], [2.196, 9.322, 22.917], [3.673, 4.059, 20.854], [5.55, 7.644, 20.967], [4.517, 7.64, 17.329], [0.929, 3.988, 21.088], [0.568, 9.619, 18.969], [6.194, 4.109, 21.01], [4.952, 4.809, 16.778], [9.828, 7.714, 17.509], [4.785, 2.347, 20.582], [1.083, 0.573, 23.206], [8.92, 2.323, 24.307], [10.215, 4.078, 24.675], [10.169, 2.33, 22.721], [8.75, 7.332, 20.347], [7.775, 7.572, 24.73], [1.084, 7.573, 23.203], [8.92, 9.322, 24.306], [2.524, 7.571, 24.729], [10.168, 9.332, 22.719], [10.168, 5.831, 22.72], [4.793, 9.511, 20.63], [3.425, 2.231, 19.031], [8.876, 2.235, 18.764], [0.254, 5.808, 17.382], [2.196, 5.821, 22.916], [2.149, 0.59, 19.511], [6.334, 7.573, 23.205], [9.042, 5.483, 18.514], [6.333, 0.572, 23.204], [8.877, 4.025, 20.664], [7.447, 5.822, 22.919], [10.215, 7.578, 24.676], [3.311, 9.279, 19.292], [3.669, 2.322, 24.307], [4.919, 2.328, 22.722], [4.964, 4.077, 24.678], [4.965, 0.574, 24.677], [4.918, 5.831, 22.721], [2.067, 4.687, 17.206], [9.852, 7.59, 14.078], [0.752, 9.079, 17.073], [6.544, 5.862, 19.128], [8.874, 0.597, 20.714], [3.478, 5.964, 16.97], [8.098, 4.624, 14.388], [10.12, 3.7, 16.585], [10.292, 0.418, 16.784], [4.293, 9.43, 17.433], [0.341, 8.743, 15.203], [1.784, 7.354, 17.107], [7.159, 8.636, 16.749], [8.109, 7.728, 14.515], [8.2, 9.273, 19.113], [10.412, 5.966, 15.263], [3.671, 5.702, 18.977], [5.91, 8.529, 13.386], [9.043, 1.795, 16.846], [6.739, 9.146, 15.032], [6.274, 2.397, 19.186], [6.65, 4.76, 15.824], [0.987, 5.658, 19.236], [9.824, 4.184, 14.799], [10.296, 6.335, 12.651], [5.072, 9.899, 15.75], [0.641, 3.61, 13.636], [9.015, 2.184, 14.77]]}, "structure_after_r2SCAN": {"cell_angstrom": [10.5, 10.5, 30.0], "elements": "O Si O Si O O O Si Si Si Si O O O O O O O Si O O O O O O O O Si Si O O O Si Si Si Si O O O O O Si O Si Si O O Si O O O Si Si Si O O Si O O O O O O O O O O Si Si O O Si O O O Hf Hf O O O O Hf Hf O O Hf O O O Hf Hf O Hf O O O O O O Hf Hf Hf O Hf Hf O O O O O O O O O Hf Hf Hf O O O O Hf Hf O O O Hf O O Hf O Hf Hf O Hf O O O O Hf O O O O O Ta Ta O O Ta O O O Ta O O O O O O O O Ta Ta O Ta O Ta O O O O", "tags": "0001110010001000011100110010001011000011000011100001111111001111101111101221112211222212211111211122221112111111111222212222221111212121221222221111111111111111111111111111", "positions_angstrom": [[5.39, 8.342, 5.9], [2.246, 3.444, 5.984], [2.34, 6.485, 7.968], [2.721, 9.448, 11.135], [9.105, 5.157, 10.689], [7.698, -0.041, 14.195], [1.194, 2.421, 5.266], [0.856, 8.887, 6.482], [8.962, 4.05, 9.517], [4.861, 2.137, 6.598], [2.404, 6.354, 6.339], [0.125, 1.775, 7.592], [9.735, 9.683, 10.3], [1.341, 10.381, 6.045], [5.27, 7.155, 8.216], [6.27, 3.005, 6.61], [5.158, 4.375, 8.459], [3.592, 3.088, 10.331], [2.71, 1.781, 10.742], [4.415, 6.413, 12.381], [3.773, 2.955, 5.692], [7.704, 4.504, 8.494], [9.604, 8.808, 12.684], [3.02, 4.374, 13.294], [3.962, 6.274, 5.97], [1.108, 8.76, 8.08], [2.565, 8.279, 10.021], [6.443, 4.4, 7.463], [5.823, 9.786, 6.514], [7.312, 9.922, 5.925], [7.383, 0.268, 10.378], [1.628, 7.661, 5.744], [4.119, 5.485, 13.69], [7.348, 1.83, 10.795], [0.986, 2.712, 8.572], [5.941, 8.342, 9.071], [6.418, 5.698, 6.471], [5.719, 9.681, 8.142], [3.443, 0.343, 10.66], [1.324, 9.934, 11.768], [4.353, 1.982, 8.15], [0.433, 1.247, 6.088], [5.031, 0.62, 6.04], [8.786, 10.09, 6.478], [10.237, 9.966, 11.798], [5.382, 8.24, 10.61], [3.578, 8.872, 12.358], [1.553, 7.498, 8.982], [9.752, 8.802, 6.215], [9.444, 0.815, 5.626], [1.853, 4.984, 5.649], [1.784, 3.737, 12.536], [0.082, 5.735, 11.108], [4.886, 7.946, 12.155], [9.694, 0.825, 12.498], [2.143, 2.2, 12.182], [8.425, 1.186, 13.438], [6.046, 2.532, 10.193], [0.121, 3.906, 9.219], [8.699, 10.322, 8.093], [7.563, 8.335, 9.312], [5.485, 4.769, 14.116], [3.487, 6.26, 14.981], [0.462, 6.766, 9.903], [1.49, 1.713, 9.702], [2.088, 3.343, 7.583], [1.311, 4.679, 11.305], [8.334, 9.754, 9.529], [4.809, 3.028, 9.299], [8.604, 2.592, 10.118], [7.397, 1.945, 12.428], [5.295, 6.881, 6.614], [5.542, 9.97, 18.619], [7.707, 0.478, 24.631], [7.378, 9.228, 22.818], [4.961, 5.645, 20.408], [7.356, 0.516, 19.152], [0.588, 7.516, 21.029], [10.147, 0.483, 24.58], [4.85, 9.235, 22.621], [0.921, 2.214, 19.029], [2.206, 3.904, 19.316], [1.016, 3.978, 23.106], [2.456, 3.977, 24.633], [4.897, 7.483, 24.58], [8.852, 5.729, 24.206], [7.532, 0.685, 17.011], [7.706, 3.978, 24.635], [2.129, 2.228, 22.818], [10.019, 2.199, 20.498], [7.859, 7.274, 18.203], [3.525, 0.558, 20.887], [7.458, 3.957, 19.085], [6.105, 0.434, 20.925], [2.457, 0.478, 24.632], [7.424, 3.379, 16.839], [7.242, 6.125, 16.48], [0.834, 0.489, 20.986], [7.379, 2.23, 22.819], [3.601, 5.728, 24.207], [3.602, 9.227, 24.206], [6.266, 3.98, 23.108], [2.427, 9.954, 16.982], [10.011, 5.745, 20.532], [9.763, 9.064, 20.459], [2.129, 9.228, 22.818], [3.62, 3.969, 20.746], [5.504, 7.555, 20.869], [4.452, 7.566, 17.23], [0.874, 3.892, 20.988], [0.534, 9.508, 18.879], [6.132, 4.012, 20.91], [4.861, 4.693, 16.694], [9.766, 7.615, 17.401], [4.736, 2.256, 20.481], [1.015, 0.479, 23.107], [8.852, 2.229, 24.208], [10.147, 3.984, 24.577], [10.101, 2.236, 22.622], [8.696, 7.235, 20.245], [7.707, 7.478, 24.632], [1.016, 7.479, 23.104], [8.852, 9.228, 24.207], [2.456, 7.477, 24.63], [10.1, 9.238, 22.621], [10.1, 5.737, 22.621], [4.736, 9.419, 20.533], [3.383, 2.135, 18.934], [8.828, 2.134, 18.675], [0.197, 5.696, 17.297], [2.129, 5.727, 22.818], [2.109, 0.495, 19.426], [6.266, 7.479, 23.106], [8.979, 5.386, 18.411], [6.266, 0.478, 23.106], [8.821, 3.927, 20.565], [7.379, 5.728, 22.82], [10.148, 7.484, 24.577], [3.264, 9.192, 19.187], [3.602, 2.228, 24.208], [4.851, 2.234, 22.624], [4.896, 3.983, 24.579], [4.897, 0.48, 24.578], [4.85, 5.737, 22.623], [2.018, 4.584, 17.12], [9.824, 7.524, 14.026], [0.709, 8.965, 16.993], [6.489, 5.765, 19.044], [8.816, 0.507, 20.623], [3.412, 5.887, 16.903], [8.019, 4.541, 14.295], [10.065, 3.598, 16.516], [10.224, 0.284, 16.706], [4.256, 9.36, 17.324], [0.366, 8.657, 15.098], [1.721, 7.235, 17.028], [7.059, 8.55, 16.707], [8.096, 7.652, 14.519], [8.168, 9.182, 19.017], [10.337, 5.864, 15.19], [3.609, 5.638, 18.894], [5.883, 8.351, 13.366], [9.003, 1.693, 16.77], [6.692, 9.062, 14.977], [6.232, 2.302, 19.093], [6.556, 4.656, 15.747], [0.926, 5.559, 19.146], [9.723, 4.092, 14.732], [10.387, 6.35, 12.584], [5.024, 9.837, 15.636], [0.474, 3.574, 13.471], [8.959, 2.086, 14.711]]}, "run_times": ["melt and quench of 2 cells with the learned potential PET-MAD, 64 runs (172 atoms): 2,169 to 5,211 s each on 4 vCPUs (AMD EPYC, Intel Xeon).", "r²SCAN relaxation, 128 runs (172 atoms): 123 to 933 s each on 16 vCPUs (AMD EPYC, Intel Xeon).", "HSE06 single point, 4 runs (172 atoms): 501 to 856 s each on 16 vCPUs (AMD EPYC, Intel Xeon)."]}